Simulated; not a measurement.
{"formula": "Y2Zr8O19", "space_group": "P-4m2", "property": "refractive index and optical absorption", "method": {"name": "r²SCAN by independent particles, moved to HSE06's gap, without excitons, local fields, phonons or spin–orbit coupling", "program": "dft", "known_error": "In our tests on 54 crystals with direct gaps over 1.2 eV, it missed the refractive index measured below the gap by 3% on average, while Abbe numbers were about a quarter too high, and absorption near the edge was often only half the measured."}, "notes": ["The onsets share the error of HSE06's gap. In our tests on 150 semiconductors to which it gave 1 to 4 eV, HSE06 missed the measured gap by 0.3 eV on average, and was up to about 1 eV too narrow in ionic ones.", "The remaining notes are on the crystal's structure and ground state.", "The gap in r²SCAN is typically 20 to 30% too narrow, by our tests."], "structure": {"cell": {"a": 3.623, "c": 26.03}, "sites": [["Y", "2g", 0, 0.5, 0.4415], ["Zr", "2g", 0, 0.5, 0.0488], ["Zr", "2g", 0, 0.5, 0.2454], ["Zr", "2g", 0, 0.5, 0.6555], ["Zr", "2g", 0, 0.5, 0.8532], ["O", "1a", 0, 0, 0], ["O", "1b", 0.5, 0.5, 0], ["O", "1c", 0.5, 0.5, 0.5], ["O", "2e", 0, 0, 0.1017], ["O", "2e", 0, 0, 0.2028], ["O", "2e", 0, 0, 0.3031], ["O", "2e", 0, 0, 0.4022], ["O", "2f", 0.5, 0.5, 0.0942], ["O", "2f", 0.5, 0.5, 0.1898], ["O", "2f", 0.5, 0.5, 0.287], ["O", "2f", 0.5, 0.5, 0.3855]], "relaxed_in": "r²SCAN", "starting_structure": "a calculated one from the Alexandria database"}, "values": {"refractive_index_at_long_wavelengths": 2.15, "electronic_permittivity": 4.61, "refractive_index_at_589_nm": 2.19, "refractive_index_at_589_nm_by_polarisation": {"across c": 2.21, "along c": 2.16}, "birefringence_at_long_wavelengths": 0.047, "birefringence_at_589_nm": 0.052, "abbe_number": 36, "onset_of_direct_absorption_at_1_per_μm_eV": 4.7, "onset_above_band_gap_eV": 1.03, "onset_of_direct_absorption_at_10_per_μm_eV": 5.53, "direct_absorption_at_589_nm_per_μm": 0, "efficiency_of_an_ideal_solar_cell_0.5_μm_thick_by_direct_absorption_percent": 0.0}, "measured": ["Measured on Zr0.8Y0.2O1.9 (alloy, Fm-3m): refractive index 1.93 (film, visible range, approximate, packing density about 0.90, transmittance and reflectance fit)."], "ground_state": {"method": "r²SCAN", "program": "dft", "energy_above_hull_meV_per_atom": 103, "magnetic_order": "none"}, "notes_on_the_results": {"notes": ["Every transition is moved up by 0.94 eV, which makes the least direct gap 3.85 eV, as in HSE06. The band gap in HSE06 is 3.68 eV, and without phonons nothing is absorbed between the two.", "The transition across r²SCAN's least direct gap, at M, is forbidden or nearly so: its Kane energy 2|p|²/m is under 0.01 eV. The first transition at that point whose mean Kane energy is 1 eV or more lies 0.88 eV higher.", "Direct absorption that is under 1 per μm, but can still matter in a thick piece, begins at the least direct gap of 3.85 eV.", "Some polarisation reaches 1 per μm at 4.69 eV, and at 4.95 eV all of them do, a spread of 0.26 eV. By axis, it is first reached at 4.69 eV across c and 4.95 eV along c.", "Up to 11 eV, the mean ε₂, smoothed, has a peak of 9.3 at 9.5 eV."]}, "run_times": {"this_property": ["HSE06 single point with band energies (29 atoms, 49 k-points, bands at 6 k-points): 94 s on 16 vCPUs (AMD EPYC).", "r²SCAN single point with independent-particle optics, 2 runs (29 atoms, 64 k-points): 53 s (1 k-point for the optics, 93 empty bands) and 16 min (128 empty bands) on 4 vCPUs (AMD EPYC).", "Together these used 92 vCPU-minutes."]}}